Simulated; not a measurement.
{"material": "amorphous Sb₂₄Ge₈S₆₈", "nominal_atomic_percent": {"Ge": 8.0, "S": 68.0, "Sb": 24.0}, "how_its_cells_were_made": "A learned potential (a NEP) cooled 6 melts of about 100 atoms (starting temperature 1200 K) at 0.7 K/ps, under 0.3 GPa, and another, PET-MAD, annealed them. VASP, in r²SCAN+rVV10 without spin, then relaxed each glass's atoms and volume at 0 K. The melts were cooled under a load, which was chosen to bring six trial glasses near their measured densities. So fast a quench leaves more disorder than a real glass has, and the composition may really crystallise or unmix.", "cell": "Number 3 of 6. One cell's values scatter about the glass's.", "atoms_in_the_cell": {"Ge": 8, "S": 68, "Sb": 24}, "structure": {"method": "A learned potential's quench, last relaxed in r²SCAN+rVV10 by our DFT code.", "cubic_cell_side_angstrom": 13.88, "positions_angstrom": {"Ge": [[7.5, 13.28, 5.34], [3.63, 12.87, 12.33], [1.09, 3.6, 1.23], [12.3, 3.42, 10.22], [10.72, 0.31, 13.65], [8.18, 0.76, 8.61], [13.81, 8.8, 1.8], [13.57, 4.33, 3.73]], "S": [[10.31, 4.34, 10.2], [2.55, 4.13, 13.39], [4.08, 6.6, 4.48], [6.52, 3.85, 6.37], [9.65, 12.9, 5.24], [11.45, 10.38, 6.64], [6.98, 1.36, 4.33], [3.55, 12.46, 0.63], [3.53, 10.19, 3.06], [1.15, 1.45, 0.66], [6.17, 11.88, 4.21], [12.51, 1.34, 9.42], [8.52, 9.83, 11.33], [0.49, 10.43, 0.41], [6.76, 13.36, 7.42], [7.85, 1.11, 2.48], [13.79, 6.01, 5.15], [4.8, 11.19, 11.3], [13.03, 4.62, 1.56], [12.87, 3.34, 12.37], [3.33, 0.92, 5.6], [6.32, 3.77, 13.4], [7.06, 6.47, 2.28], [1.54, 7.26, 1.8], [9.85, 5.26, 0.02], [0.37, 13.0, 7.16], [11.77, 11.28, 2.75], [3.15, 6.1, 13.19], [10.15, 7.82, 8.92], [12.52, 13.41, 12.56], [10.6, 5.84, 3.28], [3.79, 12.38, 8.22], [7.42, 7.29, 6.82], [6.45, 0.3, 1.24], [2.89, 4.02, 6.98], [1.63, 6.97, 8.32], [9.36, 12.42, 13.44], [13.88, 9.47, 3.94], [5.25, 3.46, 2.9], [13.06, 12.89, 5.46], [2.12, 1.54, 9.21], [4.99, 5.65, 9.39], [9.47, 1.89, 12.76], [3.28, 8.07, 7.71], [7.62, 6.21, 10.96], [12.07, 7.45, 8.41], [9.28, 13.32, 9.99], [2.49, 9.33, 6.38], [11.31, 0.87, 1.82], [9.47, 2.09, 7.4], [7.01, 2.22, 9.8], [4.34, 0.98, 11.96], [1.8, 3.62, 3.35], [6.13, 8.02, 13.33], [2.04, 6.88, 11.65], [13.63, 4.46, 8.75], [11.87, 8.1, 1.0], [9.12, 9.52, 3.78], [6.75, 9.25, 6.8], [0.02, 6.81, 12.26], [9.39, 8.83, 12.88], [10.5, 5.08, 6.64], [6.13, 9.8, 0.47], [13.02, 8.45, 11.43], [11.71, 10.84, 9.98], [0.31, 0.05, 4.08], [1.64, 12.33, 11.4], [12.3, 2.72, 4.58]], "Sb": [[12.05, 9.96, 13.27], [6.71, 9.45, 4.28], [9.8, 10.35, 8.48], [6.5, 8.39, 10.89], [10.07, 3.83, 4.57], [4.8, 2.17, 0.64], [13.2, 13.12, 1.87], [2.64, 12.52, 6.06], [5.29, 5.88, 6.9], [2.21, 8.31, 3.93], [2.83, 10.82, 9.86], [0.28, 2.19, 7.72], [2.61, 4.84, 9.35], [4.08, 1.94, 7.72], [13.13, 9.78, 8.3], [3.63, 9.99, 0.6], [0.34, 1.31, 12.12], [7.94, 4.36, 1.3], [9.4, 11.84, 2.99], [8.14, 3.99, 8.34], [4.74, 5.73, 2.24], [11.46, 6.95, 5.34], [9.9, 6.47, 11.78], [7.96, 0.08, 12.05]]}}, "density": {"method": "The volume that VASP's r²SCAN+rVV10 gave after the learned potential's quench.", "known_error": "It was about 4% under the measured density in 32 chalcogenide glasses and films.", "g_per_cm3": 3.53}, "thermal_conductivity": {"method": "Calculated by the harmonic theory of Allen and Feldman, in r²SCAN+rVV10 without spin, by our plane-wave PAW DFT code. That relaxed the cell's atoms again at its volume, to 0.003 eV/Å, and found its force constants by perturbation theory, at 300 eV and Γ. They were interpolated to 4×4×4 wavevectors. The long-ranged forces of the Born charges are left out in this cell, where the filled and empty levels at that k-point, which may be a defect's, lie within 0.5 eV, and the levels there are smeared by 0.05 eV. A mode's diffusivity sums its couplings to the others by the heat flux, and we gave that sum's delta function a Gaussian's standard deviation of 0.53 meV, which is four spacings of the lower half of the modes. The modes have Bose–Einstein statistics, and the structure is frozen at every temperature. Anharmonicity, the long free paths of sound waves, any electrons' heat and a film's interfaces are left out.", "known_error": "It usually reads low, and it failed its check on changes. For about 35 chalcogenide glasses and films at room temperature, it gave a median of about 0.75 of the measured value, and 0.6 to 1.15 for eight in ten. Most bulk selenides read about 0.7, as did Ge₂Sb₂Te₅, the best-measured film, while one laboratory's films and two Te-rich glasses mostly read high. It followed the changes among bulk Ge–Ga–Se glasses, but among like tellurides it did worse than assuming none. Other temperatures are unchecked, and many such glasses soften or crystallise below 600 K.", "cautions": ["Some of these results are doubtful; see the notes after them."], "at_300_k_w_per_m_k": 0.168, "along_x_y_and_z_at_300_k_w_per_m_k": [0.156, 0.17, 0.178], "by_temperature_w_per_m_k": {"100 K": 0.145, "150 K": 0.157, "200 K": 0.163, "250 K": 0.166, "300 K": 0.168, "400 K": 0.17, "500 K": 0.171, "600 K": 0.172}, "notes_on_the_results": {"cautions": ["In this cell, some interpolated modes away from Γ are imaginary, and are left out."]}}, "run_times": ["r²SCAN+rVV10 relaxation, perturbation theory and Allen–Feldman sums in our DFT code (100 atoms): 562 s on 16 vCPUs (AMD EPYC)."]}